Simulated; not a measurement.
{"formula": "AgCu2PS4", "space_group": "Pmn2_1", "property": "Seebeck coefficient against doping and temperature", "of": {"carriers": "holes"}, "method": {"name": "Boltzmann equation at a constant relaxation time, on HSE06's bands with spin–orbit coupling, as our own script fitted them to its levels and r²SCAN's", "program": "The DFT code and BoltzTraP2 26.3.1", "known_error": "In our only tests with gaps over 1 eV in r²SCAN, on three oxides and TiCoSb, whose gaps reach 2.2 eV, it fell short of all 14 measured coefficients, typically by a third."}, "notes": ["BoltzTraP2 interpolated the bands from 109 k-points that symmetry leaves distinct, and misses further points near the edges by about 3 meV.", "Each mass is that of one parabolic band with as many holes and the same conductivity or Seebeck coefficient.", "The values without an axis are for grains of all orientations side by side.", "While one sign of carrier conducts, the coefficient depends on how the relaxation time changes with energy, and not on its length. The second set of values has scattering in proportion to the density of states, which in doped crystals missed measurements by more, nearly always falling short, and sometimes had the wrong sign.", "Doping only moves the Fermi level in the static crystal's bands, which is crude at 10²¹ per cm³. Phonon drag and polarons are left out, and whether the crystal can be so doped or so heated isn't calculated.", "The remaining notes are on the crystal's structure and ground state.", "r²SCAN puts Cu's and Ag's filled d levels too high, so such a compound's gap is typically 0.6 to 1.1 eV too narrow, and can close."], "structure": {"cell": {"a": 7.633, "b": 6.267, "c": 6.176}, "sites": [["Ag", "2a", 0, 0.1486, 0], ["Cu", "4b", 0.2486, 0.3187, 0.5009], ["P", "2a", 0, 0.8129, 0.5085], ["S", "2a", 0, 0.1343, 0.5937], ["S", "2a", 0, 0.779, 0.174], ["S", "4b", 0.2204, 0.6622, 0.6333]], "relaxed_in": "r²SCAN", "starting_structure": "a calculated one from the Materials Project"}, "values": {"net_doping_per_cm3": [1e+18, 1e+19, 1e+20, 1e+21], "seebeck_coefficient_microvolt_per_K": {"300 K": [454, 261, 102, 54], "600 K": [572, 376, 200, 107], "900 K": [668, 471, 285, 149]}, "seebeck_coefficient_with_scattering_by_density_of_states_microvolt_per_K": {"300 K": [398, 207, 52, -17], "600 K": [488, 291, 106, -17], "900 K": [555, 358, 166, 14]}, "seebeck_coefficient_by_axis_microvolt_per_K": {"a": {"300 K": [454, 260, 102, 62], "600 K": [573, 377, 203, 109], "900 K": [670, 472, 286, 147]}, "b": {"300 K": [451, 258, 96, 23], "600 K": [555, 359, 180, 79], "900 K": [642, 445, 258, 129]}, "c": {"300 K": [461, 268, 112, 70], "600 K": [596, 401, 228, 130], "900 K": [701, 504, 317, 171]}}, "conductivity_over_relaxation_time_1e18_per_ohm_m_s": {"300 K": [0.038, 0.38, 3.5, 19], "600 K": [0.032, 0.31, 2.9, 18], "900 K": [0.023, 0.23, 2.2, 15]}, "conductivity_over_relaxation_time_by_axis_1e18_per_ohm_m_s": {"a": {"300 K": [0.05, 0.5, 4.5, 27], "600 K": [0.041, 0.41, 3.7, 24], "900 K": [0.03, 0.3, 2.8, 21]}, "b": {"300 K": [0.044, 0.43, 3.9, 15], "600 K": [0.034, 0.33, 2.9, 14], "900 K": [0.022, 0.22, 2.0, 12]}, "c": {"300 K": [0.022, 0.22, 2.1, 17], "600 K": [0.02, 0.2, 1.9, 15], "900 K": [0.017, 0.17, 1.6, 14]}}, "fermi_level_below_the_valence_band_top_eV": {"300 K": [-0.07, -0.01, 0.09, 0.27], "600 K": [-0.21, -0.09, 0.05, 0.24], "900 K": [-0.39, -0.21, -0.02, 0.2]}, "conductivity_mass_in_electron_masses": {"300 K": [0.73, 0.74, 0.81, 1.4], "600 K": [0.89, 0.9, 0.98, 1.6], "900 K": [1.2, 1.2, 1.3, 1.8]}, "seebeck_mass_in_electron_masses": {"300 K": [0.74, 0.74, 0.79, 1.8], "600 K": [0.92, 0.93, 1.0, 2.0], "900 K": [1.3, 1.3, 1.4, 2.0]}, "highest_power_factor_over_relaxation_time_1e10_W_per_m_K2_s": {"300 K": 5.7, "600 K": 20, "900 K": 34}, "doping_at_that_power_factor_per_cm3": {"300 K": 1e+21, "600 K": 1e+21, "900 K": 1e+21}, "seebeck_coefficient_at_that_power_factor_microvolt_per_K": {"300 K": 54, "600 K": 107, "900 K": 149}, "with_a_coefficient_of_at_least_100_microvolt_per_K": {"highest_power_factor_over_relaxation_time_1e10_W_per_m_K2_s": {"300 K": 3.7}, "doping_at_that_power_factor_per_cm3": {"300 K": 6e+19}, "seebeck_coefficient_at_that_power_factor_microvolt_per_K": {"300 K": 127}}, "gap_of_these_bands_eV": 2.42}, "ground_state": {"method": "r²SCAN", "program": "dft", "energy_above_hull_meV_per_atom": 0, "magnetic_order": "none"}, "notes_on_the_results": {"notes": ["The bands are r²SCAN's, corrected by a fit to HSE06's own levels at 38 k-points. Near the edges the fit misses a point that is left out of it by about 5 meV, on average.", "The bands have a gap of 2.42 eV, against a gap of 1.52 eV in r²SCAN with spin–orbit coupling.", "Within 0.3 eV of their top, the valence bands have maxima at the zone-boundary point k = (0, 0.5, 0) (one valley), at Γ (one valley, 0.17 eV lower), at Γ (one valley, 0.21 eV lower) and at Γ (one valley, shared by 3 bands of one spin, 0.29 eV lower). Here k is in the reciprocal axes of the conventional cell. Valleys with a barrier of under 15 meV between them count as one. Where the coupling parts the spins, a valley that is named for a point may lie beside it.", "The highest power factor is sought among the dopings of 10¹⁷ to 10²¹ per cm³ that give the coefficient the carriers' own sign, and leave the Fermi level within 0.5 eV of the gap. At 300, 600 and 900 K it is still rising at one of those limits. At 300 K its coefficient is under 100 μV/K in size, so the carriers' own conduction of heat would leave a poor thermoelectric."]}, "run_times": {"this_property": ["r²SCAN+SOC single point with band energies, 5 runs (16 atoms, 36 k-points): from 37 s (bands at 8 k-points) to 2.3 min (bands at 76 k-points) on 16 vCPUs (AMD EPYC), summing to 5.8 min.", "Gaussian-process model of a hybrid's correction to the bands, 3 runs: 2 to 3 s each on 4 vCPUs (AMD EPYC), summing to 7 s.", "HSE06+SOC single point with band energies, 5 runs (16 atoms, 3×3×3 k-mesh, bands at 6 k-points, light settings): 3.4 to 6.0 min each on 32 vCPUs (AMD EPYC), summing to 22 min.", "BoltzTraP2, band interpolation and Boltzmann transport (16 atoms, 22 bands, 109 irreducible k-points): 8 s on 4 vCPUs (AMD EPYC).", "BoltzTraP2, band interpolation and search for valleys (16 atoms, 22 bands, 109 irreducible k-points): 5 s on 4 vCPUs (AMD EPYC).", "Together these used 13 vCPU-hours."]}}